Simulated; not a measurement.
{"formula": "Tl2SrMnF6", "space_group": "Pmmn", "property": "orbital make-up of the electronic states", "method": {"name": "r²SCAN+U (U = 1.7 eV on Mn), with Löwdin's projections of the states", "program": "our DFT code", "known_error": "In our tests on eleven compounds of Cr to Ni, VASP's U, which acts on other orbitals than our DFT code's, gave the d states 1 to 9 points more of the valence edge, in one made the lowest empty state another band's, and moved the d states' centre up by up to 0.4 eV and the anion's p down by up to 0.6 in the five where those were compared, while another choice of orbitals often changes a share by 10 to 60% of itself."}, "notes": ["Our DFT code projects the states on free atoms' orbitals, made orthogonal by Löwdin's method, and our own script averages over energy, so counts and shares are approximate.", "A shell's centre is the mean energy of the middle 80% of its filled states, over all its element's atoms, and its marks are the means around their 10% and 90% points. Its count includes its share of the bonds, so a formally empty shell has one too.", "What a shell has below the lowest energy that is counted, as in the 2s bands of N, O and F, is left out, so its count can be short.", "Energies are from the valence-band top, and states are counted down to −12 eV, or −17 for Tl 6s. A shell may have gaps between its marks, so its centre is a mean and needn't be a level. Weight in a distant band can pull a mark far out, and the centre too.", "The U lowers the filled states of the shell that it acts on and raises the empty ones, so these figures depend on its size.", "The shares of the highest filled and the lowest empty state are means over any states that are degenerate with them. Those within 0.3 eV can differ, since a flatter band nearby can outweigh that state.", "The rest of the states lies in shells that aren't named, such as most elements' outer s, or in no orbital, as between the atoms. Most metals' empty p shells aren't projected on, so their neighbours' counts and shares take in part of that weight.", "The empty d shell of Sr is projected on for the shares, and not for the counts.", "The d shell of Sr is wide enough to take in part of the neighbours' states, so its weight in the filled states can be too high.", "These states are calculated without spin–orbit coupling, which would split Tl 6p.", "The remaining notes are on the crystal's structure and ground state.", "In our tests on five chlorides and bromides, the gap in r²SCAN with a U was up to 1.5 eV too narrow. We have tested no fluoride, whose gap may be several eV too narrow.", "With spin–orbit coupling a gap in r²SCAN+U is usually too narrow, so it needn't be nearer the real one than the gap without.", "r²SCAN+U can choose the wrong magnetic order, or give one to a crystal that really has none."], "caution": "The crystal's structure or ground state is in some doubt; see the notes after the results.", "structure": {"origin_choice": 2, "cell": {"a": 6.142, "b": 8.892, "c": 6.599}, "sites": [["Tl", "4e", 0.25, 0.0298, 0.2029], ["Sr", "2a", 0.25, 0.25, 0.7171], ["Mn", "2b", 0.25, 0.75, 0.7697], ["F", "4e", 0.25, 0.5122, 0.7984], ["F", "4f", 0.0062, 0.25, 0.008], ["F", "4f", 0.4981, 0.25, 0.4426]], "relaxed_in": "r²SCAN+U (U = 1.7 eV on Mn)", "starting_structure": "a calculated one from the Alexandria database"}, "values": {"filled_shells": {"Tl 6s": {"electrons_per_atom": 1.9, "centre_eV": -3.91, "lower_mark_eV": -5.9, "upper_mark_eV": -2.1}, "Tl 6p": {"electrons_per_atom": 0.5, "centre_eV": -4.19, "lower_mark_eV": -5.5, "upper_mark_eV": -2.4}, "Mn 3d": {"electrons_per_atom": 5.1, "centre_eV": -1.68, "lower_mark_eV": -5.0, "upper_mark_eV": -0.1}, "F 2p": {"electrons_per_atom": 5.7, "centre_eV": -4.07, "lower_mark_eV": -5.3, "upper_mark_eV": -2.9}}, "shares_within_0.3_eV_of_the_valence_band_top_percent": {"Mn 3d": 70, "F 2p": 26, "Sr 4d": 1, "the rest": 3}, "shares_within_0.3_eV_of_the_conduction_band_bottom_percent": {"Tl 6p": 72, "Sr 4d": 8, "F 2p": 4, "Mn 3d": 1, "Tl 6s": 1, "the rest": 16}, "shares_of_the_highest_filled_state_percent": {"Mn 3d": 68, "F 2p": 30, "the rest": 2}, "shares_of_the_lowest_empty_state_percent": {"Tl 6p": 71, "Sr 4d": 10, "F 2p": 3, "Mn 3d": 1, "the rest": 15}, "other_spins_edge_below_the_valence_band_top_eV": 2.0, "other_spins_edge_above_the_conduction_band_bottom_eV": 0.0, "top_and_bottom_have_opposite_spins": false}, "ground_state": {"method": "r²SCAN+U", "program": "our DFT code", "energy_above_hull_meV_per_atom": 56, "magnetic_order": "ferromagnetic", "kind_of_order_is_decided_in_this_method": false}, "notes_on_the_results": {"notes": ["The remaining notes are on the crystal's structure and ground state.", "The magnetic order is undecided, since the lowest states are too close to rank with confidence."]}, "run_times": {"this_property": ["Our DFT code, r²SCAN+U single point with density of states, 2 runs (20 atoms, 48 k-points, 567-point k-mesh for the density of states, spin-polarised): 91 to 97 s each on 16 vCPUs (Intel Xeon).", "Of these, the runs added for the analysis of the shells (methods run: r²SCAN+U) used 26 vCPU-minutes.", "Of these, the runs added for the analysis of the band edges (methods run: r²SCAN+U) used 24 vCPU-minutes.", "A calculation may also rest on runs that weren't added for it."]}}